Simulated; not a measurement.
{"formula": "MoCrSi4", "space_group": "P4/mmm", "property": "Bader charges", "method": {"name": "r²SCAN, with Bader's analysis of the density", "program": "our DFT code", "known_error": "In our tests on over 100 crystals, our DFT code's and VASP's mean charges of an element differed by 0.01 e in the median, and by about 0.3 e at most, in perchlorates, where our DFT code's match a calculation with all the electrons."}, "notes": ["Sites are numbered by element in the order of the structure's list, and are given only where an element's atoms differ by 0.05 e or more.", "A Bader charge is not an oxidation state: in a salt it's usually smaller, and in an alloy it also counts how the atoms share the space.", "Our own script averages the atoms' charges, and gives any maximum of the density on a bond between two like atoms of a non-metal or metalloid to those atoms.", "Electrons between the atoms, as in an electride, count as an atom's unless the density has a maximum there.", "The remaining notes are on the crystal's structure and ground state.", "r²SCAN puts the magnetic metals Cr, Fe and Co too low in energy beside many of their compounds, so one that has been made can seem unstable, most of all where that element is among its competing phases."], "structure": {"cell": {"a": 3.136, "c": 7.646}, "sites": [["Mo", "1a", 0, 0, 0], ["Cr", "1d", 0.5, 0.5, 0.5], ["Si", "2g", 0, 0, 0.3426], ["Si", "2h", 0.5, 0.5, 0.1721]], "relaxed_in": "r²SCAN", "starting_structure": "a calculated one from the Open Quantum Materials Database"}, "values": {"mean_charges_e": {"Mo": 0.12, "Cr": 0.41, "Si": -0.13}, "charges_of_unlike_sites_e": {"Si1": -0.17, "Si2": -0.1}, "mean_basin_volumes_Å3": {"Mo": 14.0, "Cr": 10.3, "Si": 12.7}}, "ground_state": {"method": "r²SCAN", "program": "our DFT code", "energy_above_hull_meV_per_atom": 21, "magnetic_order": "none"}, "run_times": {"this_property": ["Our DFT code, r²SCAN single point with Bader charges (6 atoms, 1,152 k-points): 13 s on 4 vCPUs (AMD EPYC)."]}}